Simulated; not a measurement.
{"formula": "Y2FeNiSi4", "space_group": "Amm2", "property": "magnetic ground state among collinear orders", "method": {"name": "r²SCAN", "program": "dft", "known_error": "On metals of V to Ni other than oxides and halides in our tests, it told rightly whether a magnet has a net moment or is an antiferromagnet in 82 of 96, made strong magnets' net moments 14% too large on average, and gave moments to 13 of 22 that have no magnetic order. Its competing phases and elements may have used any of our builds. Put on one zero, their energies agreed within 0.13 meV per atom in nine of ten, but about one magnetic run in fifty ended in another state."}, "notes": ["The moments are spins alone, and a site's is that within a sphere whose radius is about 0.4 of its atom's shortest bond.", "A label such as Y1 counts that element's sites, in the structure's order.", "r²SCAN puts the magnetic metals Cr, Fe and Co too low in energy beside many of their compounds, so one that has been made can seem unstable, most of all where that element is among its competing phases.", "Plain r²SCAN's moments in the antiferromagnetic metals that we tested were about right where the measured ones are large, but 1 to 2 μB too high where those are about 2 μB or less. Plain r²SCAN also gives moments, small or large, to many metals that have no magnetic order."], "caution": "Some of these results are doubtful; see the notes after them.", "values": {"magnetic_order": "antiferromagnetic", "kind_of_order_is_decided_in_this_method": true, "net_moment_μB_per_formula_unit": 0.0, "site_moments_μB": {"Y1": [0.03, -0.03], "Fe": [1.47, -1.47]}, "list_of_orders": [{"order": "spins opposed in all of the Fe–Fe pairs at 3.98 Å, none at 4.05 Å and half at 8.37 Å", "energy_meV_per_magnetic_atom": -42}, {"order": "spins opposed in all of the Fe–Fe pairs at 3.98 Å, none at 4.05 Å and none at 8.37 Å", "energy_meV_per_magnetic_atom": -41}, {"order": "the ground state's order (spins opposed in all of the Fe–Fe pairs at 3.98 Å, none at 4.05 Å and all at 8.37 Å)", "energy_meV_per_magnetic_atom": -41}, {"order": "spins opposed in none of the Fe–Fe pairs at 3.98 Å, all at 4.05 Å and half at 8.37 Å", "energy_meV_per_magnetic_atom": -25}, {"order": "parallel spins (1.1 μB on Fe)", "energy_meV_per_magnetic_atom": 0}]}, "structure": {"cell": {"a": 3.966, "b": 4.044, "c": 16.376}, "sites": [["Y", "2a", 0, 0, 0], ["Y", "2b", 0.5, 0, 0.2104], ["Fe", "2a", 0, 0, 0.7876], ["Ni", "2b", 0.5, 0, 0.4293], ["Si", "2a", 0, 0, 0.3569], ["Si", "2a", 0, 0, 0.6485], ["Si", "2b", 0.5, 0, 0.5655], ["Si", "2b", 0.5, 0, 0.858]], "relaxed_in": "r²SCAN", "starting_structure": "a calculated one from the Open Quantum Materials Database"}, "ground_state": {"method": "r²SCAN", "program": "dft", "energy_above_hull_meV_per_atom": 51}, "notes_on_the_results": {"notes": ["By their coarse meshes of k-points, the list's energies can be several meV off.", "Spins are opposed in all of the Fe–Fe pairs at 3.97 Å and in none at 4.04 Å. The spins form alternating (102) layers, 3.6 Å apart.", "This is the lowest state found from 12 collinear starts. The list's distances and energies, per Fe, are from rougher runs with fewer k-points, on the structure relaxed from parallel spins. With the two compared states relaxed and with the full k-points, this state lies 49 meV per Fe below parallel spins. The order that is lowest in the list ends 1.2 meV per Fe above this one. The list leaves out further states, from −5.4 up."]}}